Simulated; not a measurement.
{"formula": "Th2TiN4", "space_group": "Cmce", "property": "Bader charges", "method": {"name": "r²SCAN, with Bader's analysis of the density", "program": "our DFT code", "known_error": "In our tests on over 100 crystals, our DFT code's and VASP's mean charges of an element differed by 0.01 e in the median, and by about 0.3 e at most, in perchlorates, where our DFT code's match a calculation with all the electrons."}, "notes": ["Sites are numbered by element in the order of the structure's list, and are given only where an element's atoms differ by 0.05 e or more.", "A Bader charge is not an oxidation state: in a salt it's usually smaller, and in an alloy it also counts how the atoms share the space.", "Our own script averages the atoms' charges, and gives any maximum of the density on a bond between two like atoms of a non-metal or metalloid to those atoms.", "The values leave out spin–orbit coupling."], "structure": {"cell": {"a": 5.552, "b": 12.429, "c": 5.642}, "sites": [["Th", "8f", 0, 0.141, 0.4872], ["Ti", "4a", 0, 0, 0], ["N", "8e", 0.25, 0.4837, 0.25], ["N", "8f", 0, 0.1746, 0.0609]], "relaxed_in": "r²SCAN", "starting_structure": "a calculated one from the Alexandria database"}, "values": {"mean_charges_e": {"Th": 2.43, "Ti": 2.07, "N": -1.73}, "charges_of_unlike_sites_e": {"N1": -1.7, "N2": -1.76}, "mean_basin_volumes_Å3": {"Th": 18.4, "Ti": 7.0, "N": 13.4}}, "ground_state": {"method": "r²SCAN", "program": "our DFT code", "energy_above_hull_meV_per_atom": 0, "magnetic_order": "none"}, "notes_on_the_results": {"notes": ["The remaining notes are on the crystal's structure and ground state.", "At its size, the gap in r²SCAN is typically 20 to 40% too narrow, by our tests, and can be under half the real one."]}, "run_times": {"this_property": ["Our DFT code, r²SCAN single point with Bader charges (14 atoms, 200 k-points): 30 s on 4 vCPUs (Intel Xeon)."]}}